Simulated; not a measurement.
{"material": "amorphous SiO₂/largely crystalline HfO₂ with an oxide layer of 75% Ba and 25% Sc", "family": "dipole layers between amorphous silica and largely crystalline hafnia", "design": {"dopant": "Ba", "codopant": "Sc", "share": 25}, "added_cations_1e14_per_cm2": {"Ba": 5.44, "Sc": 1.81}, "method": "Learned potentials made this structure. NEP89 quenched the two films, and PET-MAD relaxed them, and then, with every mass set to 25 u, melted the middle of the stack at 5000 K, held it at 3200 K for 4.5 ps, cooled it to 1400 K in 9 ps and then to 100 K, and relaxed it. r²SCAN at 500 eV (PAW, Γ point, dipole correction) then relaxed it for up to 12 steps, towards 0.12 eV/Å. Atoms tagged 0 stayed where the potentials put them, and those tagged 2 moved as one body. The undoped stacks' and crystalline oxides' values were calculated beforehand in the DFT code, with the same PAW files. A threshold shift is the vacuum step of a blank, which is the same stack with a layer of HfO₂, less this stack's.", "check_against_measurements": "This method missed its check: for six elements, differences between mean shifts were 0.32 V off, where 0.25 was allowed and predicting no change gives 0.44. That supports a large change's direction, and not its size. The other quantities are unchecked. No measured shift was compared for Ba. Measured with Sc alone, in other stacks: −0.05 V for a whole film of its oxide, with fixed charge taken out (Adachi et al., ECS Transactions 11(4), 157, 2007).", "limits": "There is no silicon channel, gate metal or fixed charge, and the layer was put at the interface by hand. The potentials have no explicit long-range electrostatics. PET-MAD's energies favour large dipoles more than r²SCAN's do, so it probably exaggerates differences between layers. The slab's free faces can set its gap. The melt's height is fixed by an assumed volume for each oxide, which the added thickness mostly repeats.", "note": "This is one small glass. Its step scatters from glass to glass by 0.6 to 1.2 V, depending on the layer, so only the mean of many is a prediction. A state's shares are as the DFT code divides it among the atoms, and another division would give other shares.", "zero_of_the_shifts": "The blank only adds HfO₂ to HfO₂, which should shift nothing, yet its vacuum step lies 0.26 ± 0.05 V from that of the stack with no layer, for an unknown cause. So the zero of these shifts is unsure by about that much, and those from the blank were mostly more negative than the measured ones.", "threshold_shift_of_all_cells_V": {"mean": -1.13, "standard_error": 0.088, "cells": 126, "mean_from_the_stack_with_no_layer": -0.873}, "r2SCAN": {"vacuum_step_hafnia_less_silica_eV": -0.346, "slab_gap_eV": 3.94, "highest_filled_state_shares": {"O": 0.95, "Si": 0.0, "Hf": 0.05, "Ba": 0.0, "Sc": 0.0}, "lowest_empty_state_shares": {"O": 0.56, "Si": 0.05, "Hf": 0.21, "Ba": 0.09, "Sc": 0.09}, "threshold_shift_V": -1.329, "largest_force_left_eV_per_angstrom": 0.091, "dopants": {"Ba": {"effective_coordination_number": 5.86, "oxygen_bond_angstrom": 2.738, "share_of_its_oxygens_on_Si": 0.59, "share_of_its_oxygens_on_Hf": 0.53}, "Sc": {"effective_coordination_number": 4.75, "oxygen_bond_angstrom": 2.077, "share_of_its_oxygens_on_Si": 0.36, "share_of_its_oxygens_on_Hf": 0.82}}, "Si_O_Si_bridges": 41, "oxygens_on_one_Si": 14, "O_O_bonds": 0}, "structure_from_the_learned_potentials": {"cell_angstrom": [10.5, 10.5, 30.0], "elements": "O O O Si O O O Si Si Si O O O O Si O O O O O O O O O O Si Si O O O Si Si O Si O O Si O O O Si Si Si O Si O O Si O O O O O O O O Si O Si O O Si Si O Si O Si Si O Si O O O Hf O O Hf O O Hf O O O Hf O O Hf Hf Hf O O Hf Hf O O O Hf Hf O O O O O O O Hf O Hf Hf Hf O O O O O O O Hf O O Hf O O Hf O Hf O O O Hf Hf O Hf O O O O O O O O Hf Hf O O Ba Sc Ba O O Ba O O O Sc Ba Ba O Ba O O", "tags": "10011101101011011000001010011010111000100000101001110010001011000011011122122111111212222111221121222212211112121222111122112111111121211222212111111111111111111", "positions_angstrom": [[8.284, 9.262, 12.339], [8.244, 7.063, 5.346], [1.873, 1.411, 7.165], [3.598, 5.613, 11.199], [3.418, 5.67, 12.758], [2.304, 6.216, 10.363], [1.326, 9.439, 7.434], [6.478, 6.034, 10.782], [0.163, 3.077, 9.585], [7.905, 9.722, 8.642], [4.838, 4.343, 16.071], [9.821, 8.393, 6.624], [6.938, 7.375, 11.569], [9.345, 1.697, 15.064], [4.308, 3.884, 6.555], [0.733, 9.634, 11.797], [7.178, 2.102, 11.926], [9.495, 9.501, 8.971], [7.973, 9.884, 5.431], [5.726, 4.216, 5.831], [7.394, 2.097, 5.698], [3.8, 10.243, 7.66], [0.283, 4.729, 18.351], [7.485, 3.846, 7.748], [7.374, 5.883, 9.472], [7.238, 3.66, 6.135], [0.405, 1.994, 6.915], [1.752, 3.408, 9.211], [6.837, 4.848, 11.828], [1.698, 5.361, 7.901], [4.185, 9.78, 12.818], [2.68, 9.256, 8.282], [3.696, 4.004, 10.765], [2.244, 9.761, 11.412], [0.254, 2.543, 11.076], [7.784, 0.582, 7.761], [1.443, 4.853, 6.371], [3.001, 4.612, 5.86], [4.92, 6.239, 10.501], [8.394, 4.509, 5.356], [8.338, 4.94, 8.606], [3.43, 1.327, 7.555], [1.965, 6.646, 8.84], [0.536, 7.417, 8.898], [6.977, 9.05, 11.502], [4.382, 4.26, 8.158], [9.528, 4.311, 9.556], [0.031, 8.687, 8.027], [7.431, 8.528, 7.603], [2.466, 9.686, 9.819], [8.097, 3.771, 13.83], [5.621, 9.638, 12.12], [0.649, 3.451, 6.278], [0.347, 5.81, 5.568], [7.043, 9.618, 9.979], [4.195, 2.248, 6.468], [9.213, 5.822, 5.883], [9.158, 5.789, 7.51], [6.919, 3.428, 12.666], [9.852, 1.128, 6.034], [4.302, 9.698, 14.391], [8.323, 2.925, 15.232], [8.248, 0.815, 6.207], [3.086, 7.684, 8.222], [8.273, 8.459, 6.188], [10.147, 2.132, 8.31], [9.698, 8.128, 15.861], [3.384, 3.442, 9.271], [3.798, 1.894, 9.027], [5.38, 3.119, 15.172], [3.203, 0.456, 12.126], [3.18, 8.588, 12.19], [9.188, 1.022, 22.378], [5.264, 9.859, 23.079], [9.618, 1.534, 18.083], [3.99, 2.716, 24.276], [5.463, 6.18, 22.766], [6.091, 8.907, 20.913], [9.465, 7.825, 21.877], [3.456, 3.824, 20.372], [5.56, 7.608, 18.594], [8.153, 6.171, 19.382], [0.635, 5.157, 14.057], [2.884, 7.742, 24.023], [8.888, 3.974, 16.355], [1.096, 4.392, 22.583], [5.357, 2.646, 22.736], [7.818, 0.98, 23.914], [0.426, 6.388, 22.566], [7.833, 9.154, 18.462], [7.243, 6.699, 21.731], [3.014, 3.359, 16.839], [2.644, 4.395, 23.886], [3.444, 9.697, 24.471], [9.06, 3.87, 22.151], [3.777, 9.868, 19.859], [0.025, 2.59, 22.843], [2.356, 0.664, 19.556], [6.063, 8.128, 23.568], [6.912, 5.967, 24.263], [3.85, 4.299, 22.24], [6.378, 4.365, 22.359], [0.794, 10.236, 20.47], [8.778, 9.5, 23.876], [1.189, 8.337, 23.113], [6.499, 8.533, 17.083], [5.895, 4.974, 18.377], [0.402, 0.9, 16.3], [8.003, 7.989, 20.246], [8.039, 7.601, 23.438], [6.795, 2.48, 15.671], [9.186, 2.649, 24.396], [1.915, 0.218, 15.344], [1.513, 2.725, 24.448], [1.614, 6.151, 24.327], [1.168, 0.733, 22.908], [3.002, 7.177, 18.657], [9.915, 9.928, 18.875], [0.115, 6.966, 16.629], [4.935, 5.963, 20.669], [10.275, 9.83, 22.315], [3.917, 7.769, 22.364], [1.256, 6.276, 20.712], [6.804, 4.953, 20.108], [6.201, 0.036, 24.654], [4.452, 6.026, 17.591], [5.504, 10.176, 16.954], [7.806, 3.287, 19.521], [8.831, 9.867, 20.599], [4.378, 8.002, 20.205], [1.023, 6.578, 18.799], [3.285, 4.441, 18.506], [7.95, 4.293, 23.761], [5.188, 7.182, 16.078], [6.481, 0.918, 22.349], [10.195, 7.998, 19.122], [4.062, 2.167, 15.269], [6.711, 2.732, 24.244], [9.342, 6.025, 23.774], [3.867, 0.92, 22.4], [4.069, 6.008, 24.285], [9.281, 3.458, 18.303], [2.743, 1.116, 24.047], [5.113, 2.832, 20.544], [2.46, 5.374, 16.358], [9.41, 0.926, 12.479], [3.815, 0.295, 16.058], [6.66, 6.322, 14.291], [10.269, 8.169, 14.364], [1.17, 2.902, 16.192], [6.431, 0.807, 19.555], [5.561, 3.577, 13.62], [9.848, 9.6, 16.61], [3.34, 1.633, 17.852], [0.467, 4.99, 15.932], [2.064, 3.282, 13.0], [10.078, 7.386, 12.01], [2.083, 2.445, 20.443], [2.364, 7.375, 14.573], [8.06, 7.803, 15.881], [1.238, 0.072, 18.005]]}, "structure_after_r2SCAN": {"cell_angstrom": [10.5, 10.5, 30.0], "elements": "O O O Si O O O Si Si Si O O O O Si O O O O O O O O O O Si Si O O O Si Si O Si O O Si O O O Si Si Si O Si O O Si O O O O O O O O Si O Si O O Si Si O Si O Si Si O Si O O O Hf O O Hf O O Hf O O O Hf O O Hf Hf Hf O O Hf Hf O O O Hf Hf O O O O O O O Hf O Hf Hf Hf O O O O O O O Hf O O Hf O O Hf O Hf O O O Hf Hf O Hf O O O O O O O O Hf Hf O O Ba Sc Ba O O Ba O O O Sc Ba Ba O Ba O O", "tags": "10011101101011011000001010011010111000100000101001110010001011000011011122122111111212222111221121222212211112121222111122112111111121211222212111111111111111111", "positions_angstrom": [[8.272, 9.312, 12.304], [8.244, 7.063, 5.346], [1.873, 1.411, 7.165], [3.609, 5.627, 11.192], [3.448, 5.72, 12.756], [2.306, 6.208, 10.357], [1.326, 9.439, 7.434], [6.475, 6.074, 10.766], [0.165, 3.08, 9.588], [7.905, 9.722, 8.642], [4.758, 4.45, 15.971], [9.821, 8.393, 6.624], [6.896, 7.426, 11.55], [9.242, 1.772, 15.069], [4.308, 3.884, 6.555], [0.728, 9.572, 11.799], [7.283, 2.17, 11.911], [9.495, 9.501, 8.971], [7.973, 9.884, 5.431], [5.726, 4.216, 5.831], [7.394, 2.097, 5.698], [3.8, 10.243, 7.66], [0.168, 4.84, 18.315], [7.485, 3.846, 7.748], [7.388, 5.904, 9.466], [7.238, 3.66, 6.135], [0.405, 1.994, 6.915], [1.752, 3.405, 9.198], [6.821, 4.903, 11.825], [1.698, 5.361, 7.901], [4.164, 9.841, 12.816], [2.68, 9.256, 8.282], [3.697, 4.018, 10.763], [2.233, 9.745, 11.409], [0.257, 2.567, 11.086], [7.784, 0.582, 7.761], [1.443, 4.853, 6.371], [3.001, 4.612, 5.86], [4.916, 6.251, 10.462], [8.394, 4.509, 5.356], [8.338, 4.94, 8.606], [3.43, 1.327, 7.555], [1.965, 6.646, 8.84], [0.536, 7.417, 8.898], [6.952, 9.097, 11.496], [4.382, 4.26, 8.158], [9.53, 4.31, 9.543], [0.031, 8.687, 8.027], [7.431, 8.528, 7.603], [2.456, 9.684, 9.815], [8.033, 3.882, 13.861], [5.613, 9.697, 12.141], [0.649, 3.451, 6.278], [0.347, 5.81, 5.568], [7.015, 9.637, 9.96], [4.195, 2.248, 6.468], [9.213, 5.822, 5.883], [9.158, 5.789, 7.51], [6.926, 3.476, 12.654], [9.852, 1.128, 6.034], [4.23, 9.785, 14.394], [8.231, 3.006, 15.245], [8.248, 0.815, 6.207], [3.086, 7.684, 8.222], [8.273, 8.459, 6.188], [10.147, 2.132, 8.31], [9.536, 8.246, 15.871], [3.383, 3.441, 9.277], [3.798, 1.894, 9.027], [5.298, 3.187, 15.118], [3.157, 0.476, 12.103], [3.204, 8.61, 12.191], [8.987, 1.149, 22.388], [5.063, 9.986, 23.089], [9.521, 1.692, 18.084], [3.789, 2.843, 24.287], [5.262, 6.306, 22.776], [5.895, 9.017, 20.91], [9.274, 7.948, 21.889], [3.296, 4.012, 20.361], [5.39, 7.732, 18.593], [8.027, 6.233, 19.406], [0.532, 5.328, 14.026], [2.683, 7.869, 24.033], [8.792, 4.052, 16.371], [0.895, 4.519, 22.594], [5.156, 2.773, 22.746], [7.616, 1.106, 23.924], [0.225, 6.515, 22.576], [7.665, 9.256, 18.469], [7.046, 6.824, 21.729], [2.922, 3.468, 16.778], [2.442, 4.522, 23.896], [3.244, 9.824, 24.482], [8.848, 3.997, 22.157], [3.58, 9.986, 19.866], [-0.176, 2.717, 22.853], [2.178, 0.796, 19.549], [5.862, 8.255, 23.578], [6.711, 6.094, 24.274], [3.649, 4.426, 22.251], [6.177, 4.492, 22.369], [0.605, 10.41, 20.478], [8.577, 9.627, 23.887], [0.988, 8.464, 23.124], [6.343, 8.65, 17.082], [5.774, 5.1, 18.365], [0.297, 0.999, 16.318], [7.858, 8.073, 20.241], [7.838, 7.728, 23.448], [6.7, 2.553, 15.662], [8.985, 2.776, 24.406], [1.778, 0.263, 15.346], [1.312, 2.852, 24.458], [1.413, 6.278, 24.337], [0.967, 0.86, 22.918], [2.821, 7.266, 18.669], [9.738, 10.053, 18.89], [-0.054, 7.075, 16.647], [4.731, 6.066, 20.651], [10.074, 9.956, 22.325], [3.716, 7.896, 22.375], [1.054, 6.366, 20.71], [6.636, 5.043, 20.126], [6.0, 0.163, 24.664], [4.313, 6.146, 17.61], [5.367, 10.3, 16.977], [7.63, 3.379, 19.525], [8.645, 9.979, 20.608], [4.203, 8.128, 20.21], [0.84, 6.698, 18.804], [3.19, 4.526, 18.449], [7.749, 4.42, 23.772], [4.994, 7.323, 16.077], [6.28, 1.045, 22.36], [10.014, 8.12, 19.154], [3.978, 2.239, 15.228], [6.51, 2.859, 24.254], [9.141, 6.152, 23.784], [3.666, 1.047, 22.41], [3.868, 6.134, 24.295], [9.131, 3.595, 18.341], [2.542, 1.242, 24.057], [4.934, 2.993, 20.54], [2.344, 5.47, 16.302], [9.473, 0.911, 12.534], [3.686, 0.394, 16.062], [6.373, 6.383, 14.287], [10.158, 8.312, 14.396], [1.091, 3.011, 16.094], [6.264, 0.912, 19.59], [5.519, 3.567, 13.549], [9.676, 9.719, 16.624], [3.159, 1.717, 17.779], [0.348, 5.1, 15.916], [1.986, 3.413, 13.051], [9.991, 7.341, 12.14], [1.944, 2.606, 20.384], [2.28, 7.528, 14.617], [7.898, 7.902, 15.86], [1.085, 0.143, 18.013]]}, "run_times": ["melt and quench of 2 cells with the learned potential PET-MAD, 64 runs (161 atoms): 2,143 to 4,355 s each on 4 vCPUs (AMD EPYC, Intel Xeon).", "r²SCAN relaxation, 127 runs (161 atoms): 105 to 1,159 s each on 16 vCPUs (AMD EPYC, Intel Xeon).", "HSE06 single point, 4 runs (161 atoms): 403 to 1,160 s each on 16 vCPUs (AMD EPYC, Intel Xeon)."]}